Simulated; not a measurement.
{"material": "amorphous Ge₄₂S₂₄Te₂₂Se₁₂", "family": "infrared chalcogenide glasses", "design": {"base": "Ge", "second": "S", "second_percent": 24, "third": "Se", "third_percent": 12, "fourth": "Te", "fourth_percent": 22}, "nominal_atomic_percent": {"Ge": 42.0, "S": 24.0, "Se": 12.0, "Te": 22.0}, "method": "A learned potential (a NEP) cooled 6 melts of about 100 atoms (starting temperature 1200 K) at 0.7 K/ps, under 0.3 GPa, and another, PET-MAD, annealed them. r²SCAN+rVV10 then relaxed each glass's atoms and volume at 0 K. The melts were cooled under a load, which was chosen to bring six trial glasses near their measured densities. So fast a quench leaves more disorder than a real glass has, and the composition may really crystallise or unmix. VASP then calculated the cells in r²SCAN+rVV10 at one k-point, without spin. A cell counts as relaxed if no force is over 0.15 eV/Å. A learned potential proposes how the ions follow a strain or a field, and directions in which it slides are pinned. That can leave one cell's modulus a fifth too high. The moduli are Voigt's averages, an upper bound. Neighbours are counted within 0.4 Å of the sum of their covalent radii but not across four-membered rings, and their means are over the atoms. The mean bond length averages each kind of bond's median. The formation energy is from the elements' crystals and molecules, whose runs had their own cutoff and k-meshes, with no correction. The electrons' responses are plain r²SCAN's. The spectrum is of independent electrons on a finer mesh, with the empty bands raised by HSE06's shift. Tauc's line is fitted where α is 100,000 to 400,000 per cm. The index is at 1550 nm, from that spectrum alone. The index leaves out the defects' absorption, below the Tauc gap or under 0.25 eV in r²SCAN. A nearly gapless cell's index can be a fifth from the others'.", "check_against_measurements": {"summary": "Against measurements on chalcogenide films and glasses, this method's mean error, and its root-mean-square error in a change, were: density 3% low and 4% (32 cases, and 1 with no value); Young's modulus 14% low and 20% (32 cases); index 7% high and 11% (18 cases); dielectric constant κ 4% high and 24% (8 cases, and 2 with no value); Tauc gap 22% low and 29% (27 cases). Over amorphous materials of all sorts, they were 1% high and 2% for 50 bond lengths, and 1% high and 13% for 53 coordination numbers. Between like materials the Tauc gap did no better than predicting no change. There were too few cases to judge dielectric constant κ. No formation energy or thermal conductivity was compared.", "properties": {"density": {"bar": "met", "least_change_taken_as_resolved": "10%"}, "Young's modulus": {"bar": "missed, with an error in a change of 20%, against a bar of 13% and 44% for predicting no change", "least_change_taken_as_resolved": "22%"}, "refractive index": {"bar": "missed, with an error in a change of 11%, against a bar of 3.5% and 22% for predicting no change", "least_change_taken_as_resolved": "13%"}, "mean bond length": {"bar": "missed, with an error in a change of 2.7% among films, against a bar of 2% and 22% for predicting no change", "least_change_taken_as_resolved": "4%"}, "mean coordination number": {"bar": "missed, with an error in a change of 13% (15% among films), against a bar of 10% and 69% for predicting no change", "least_change_taken_as_resolved": "17%"}}, "failed": {"Tauc gap, between like materials": "an error in a change of 29%, against a bar of 9% and 24% for predicting no change"}}, "remarks": ["Tauc's line is fitted to the cells' mean r²SCAN spectrum of independent electrons, raised by that much, where α is 100,000 to 400,000 cm⁻¹."], "density_g_per_cm3": {"mean": 4.407, "standard_error": 0.017, "cells": 6}, "youngs_modulus_gpa": {"mean": 24.403, "standard_error": 0.583, "cells": 6}, "refractive_index": {"mean": 3.352, "standard_error": 0.077, "cells": 4}, "static_dielectric_constant": {"mean": 16.411, "standard_error": 0.658, "cells": 2}, "tauc_gap_ev": {"mean": 0.806, "standard_error": 0.065, "cells": 4}, "mean_coordination": {"mean": 2.85, "standard_error": 0.013, "cells": 6}, "mean_bond_length_angstrom": {"mean": 2.464, "standard_error": 0.008, "cells": 6}, "formation_energy_ev_per_atom": {"mean": -0.105, "standard_error": 0.001, "cells": 6}, "reuss_lower_bound_on_youngs_modulus_gpa": 22.425, "neighbours": {"Ge": {"Ge": {"number": 0.54, "median_distance_angstrom": 2.54}, "S": {"number": 1.258, "median_distance_angstrom": 2.269}, "Se": {"number": 0.643, "median_distance_angstrom": 2.417}, "Te": {"number": 1.187, "median_distance_angstrom": 2.665}}, "S": {"Ge": {"number": 2.201, "median_distance_angstrom": 2.269}}, "Se": {"Ge": {"number": 2.25, "median_distance_angstrom": 2.417}}, "Te": {"Ge": {"number": 2.265, "median_distance_angstrom": 2.665}, "Te": {"number": 0.136, "median_distance_angstrom": 2.869}}}, "spectrum": {"note": "Near and below the gap it includes the defect states that so fast a quench leaves.", "photon_energy_ev": [0.3, 0.8, 1.3, 1.8, 2.3, 2.8, 3.3, 3.8], "epsilon_2": [0.0, 1.356, 2.571, 4.955, 6.731, 7.546, 8.554, 9.856]}, "notes_on_the_results": {"remarks": ["Cell 2 gave no response to a field. The electrons didn't reach self-consistency.", "Cell 4 gave no response to a field. Its ε∞ was very uneven or far too large, as a level in the gap can make it, and is left out.", "HSE06's highest filled and lowest empty levels at Γ, which may be a defect's, lie 1.16, 1.11, 0.85, 0.62 eV apart in the cells. It puts the six levels on each side of the gap 0.40 eV further apart, on average, than r²SCAN does.", "The cells' own indices are 3.238, 3.287, 3.304, 3.570, and those cells' mean density is 4.405 g/cm³."]}, "run_times": ["melt and quench on a learned NEP in LAMMPS, and an anneal on PET-MAD-S 1.6, 6 runs (100 atoms): 1,252 to 1,413 s each on 4 vCPUs (AMD EPYC).", "r²SCAN+rVV10 relaxation in VASP, 6 runs (100 atoms): 732 to 1,081 s each on 16 vCPUs (AMD EPYC).", "r²SCAN response to a field in VASP, 3 runs (100 atoms): 1,809 to 3,783 s each on 16 vCPUs (AMD EPYC).", "r²SCAN+rVV10 force constants in VASP, 3 runs (100 atoms): 443 to 677 s each on 16 vCPUs (AMD EPYC).", "r²SCAN+rVV10 elastic constants in VASP, 6 runs (100 atoms): 892 to 2,483 s each on 16 vCPUs (AMD EPYC).", "HSE06 levels in VASP, 4 runs (100 atoms): 186 to 199 s each on 16 vCPUs (AMD EPYC).", "r²SCAN optical spectrum in VASP, 4 runs (100 atoms): 393 to 647 s each on 16 vCPUs (AMD EPYC).", "r²SCAN response to a field in VASP, with no result: 9,086 s on 16 vCPUs (AMD EPYC)."]}